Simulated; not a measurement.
{"formula": "Sr3CaS4", "space_group": "Cmmm", "property": "effective masses", "method": {"name": "r²SCAN+rVV10 without spin–orbit coupling or phonons, as the bare bands' conductivity masses, averaged over each edge's carriers at 300 K", "program": "The DFT code and BoltzTraP2 26.3.1", "known_error": "In our tests against HSE06 with spin–orbit coupling, r²SCAN's mean masses were 8% off for the electrons of 12 semiconductors and 13% off for the holes of nine, which were mostly too light."}, "notes": ["A carrier's mass is the harmonic mean over directions.", "The distance to the next band is the least at one k-point, among the states within 0.1 eV of the edge.", "Coordinates of k are in the reciprocal axes of the conventional cell.", "The remaining notes are on the crystal's structure and ground state.", "The gap in r²SCAN+rVV10 is typically 20 to 30% too narrow, by our tests."], "structure": {"cell": {"a": 8.396, "b": 11.869, "c": 4.196}, "sites": [["Sr", "2a", 0, 0, 0], ["Sr", "4f", 0.25, 0.25, 0.5], ["Ca", "2b", 0.5, 0, 0], ["S", "4h", 0.2587, 0, 0.5], ["S", "4i", 0, 0.2545, 0]], "relaxed_in": "r²SCAN+rVV10", "starting_structure": "a calculated one from the Materials Project"}, "values": {"electron_mass_mₑ": 0.44, "electron_masses_by_direction_mₑ": {"along b": 0.42, "along a": 0.45, "along c": 0.45}, "electron_density_of_states_mass_mₑ": 0.85, "effective_density_of_conduction_states_at_300_K_per_cm3": 2e+19, "conduction_bottom_at": "zone-boundary point k = (0, 1, 0.5)", "distance_to_the_next_conduction_band_eV": 0.02, "hole_mass_mₑ": 0.91, "hole_masses_by_direction_mₑ": {"along c": 0.89, "along a": 0.91, "along b": 0.92}, "hole_density_of_states_mass_mₑ": 1.9, "effective_density_of_valence_states_at_300_K_per_cm3": 6.5e+19, "valence_top_at": "Γ", "distance_to_the_next_valence_band_eV": 0.0}, "ground_state": {"method": "r²SCAN+rVV10", "program": "dft", "energy_above_hull_meV_per_atom": 14, "magnetic_order": "none"}, "notes_on_the_results": {"notes": ["The conduction band comes within 0.02 eV of its bottom at Γ too.", "Three bands meet at the valence top."]}, "run_times": {"this_property": ["r²SCAN+rVV10 single point with band energies (8 atoms, 54 k-points, bands at 54 k-points): 15 s on 4 vCPUs (AMD EPYC).", "r²SCAN+rVV10 single point with band energies, 5 runs (8 atoms, 54 k-points): from 8 s (bands at 258 k-points) to 10 s (bands at 252 k-points) on 16 vCPUs (AMD EPYC), summing to 46 s.", "BoltzTraP2, band interpolation and Boltzmann transport (8 atoms, 6 bands, 751 irreducible k-points): 27 s on 4 vCPUs (AMD EPYC).", "Together these used 15 vCPU-minutes."]}}